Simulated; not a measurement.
{"series": "Crystals of M(C8H11N)(CO)3 (C8H11N is CN(C)c1ccccc1)", "what_changes": "the metal M, or the crystal's form", "about": "These values are gathered from the members' own records, and the series may have further members that aren't given here. A pair of members is compared in the methods that have both. The methods disagree on it if two put it in opposite orders, each by more than any stated margin, and it's otherwise too close to tell if one is within that margin. Signs are counted likewise. A percentage is null where the mean size is within the margin. Agreement between methods doesn't show that they're right.", "quantities": [{"quantity": "the static energy of sublimation, in kJ/mol", "methods_and_checks": ["Plane-wave PAW DFT in VASP 6.6.1, at 520 eV, without spin–orbit coupling. rev-vdW-DF2 relaxed the crystal, with its cell and in its starting symmetry unless a mode at Γ proved clearly unstable, and the free molecule. r²SCAN-D4, r²SCAN+rVV10 and, in all but the dearest crystals, PBE0-D4 are single points on those structures. The compound is taken to stay this crystal and to evaporate whole: melting, other crystal forms, the loss of a ligand and decomposition weren't calculated, so a value doesn't show that it can be sublimed. In a check against measurements, rev-vdW-DF2 met our marks for enthalpies and temperatures, but missed our mark for changes between like compounds. They're mostly halides, carbonyls, cyclopentadienyls and β-diketonates, with no amide or alkoxide. Some vibrations, single points and gases' shapes were redone after its first scores. On 69 measured crystals the enthalpy's mean error was 13% in rev-vdW-DF2, 13% in r²SCAN-D4, 19% in r²SCAN+rVV10 and 11% in PBE0-D4, with biases of +8%, +3%, +17% and +3%. Part of that is the measurements', as two of one compound differ by 13% on average, in the 39 that have several. In rev-vdW-DF2 the change between 92 like pairs was off by 14 kJ/mol (81% of its mean size), with the right sign in 40 of the 53 changes of 10 kJ/mol or more. On 29, the kelvins at which a measured pressure is reached were off by 8%, 12%, 8% and 12%, in that order of methods, and the pressures by a mean 1.0, 1.6, 1.0 and 1.7 powers of ten. For the 16 metal-organics, hypothetical packings included, log10 of the calculated pressure over the measured one averaged +1.2, +1.9, +0.1 and +2.4, and 9 M(acac)3's entropies of sublimation were 12 to 20% too high, which r²SCAN+rVV10's high enthalpies offset. Hypothetical packings were off by 24% in 25 enthalpies and 15% in 6 temperatures, in rev-vdW-DF2. The worst temperature, ZrBr4's, was off by -44%."], "members": [{"member": "Cr(C8H11N)(CO)3 in P-1, COD 2204834", "rev-vdW-DF2": 122.4, "r²SCAN-D4": 118.5, "r²SCAN+rVV10": 129.7, "PBE0-D4": 113.7}, {"member": "Mo(C8H11N)(CO)3 in P-1, hypothetical, packed as its analogue in COD 2204834", "rev-vdW-DF2": 126.8, "r²SCAN-D4": 122.4, "r²SCAN+rVV10": 135.9, "PBE0-D4": 117.9}], "agreement": {"margin": 2.0, "all methods": {"on_each_member's_sign": {"agree": 2, "disagree": 0}, "on_each_pair's_order": {"agree": 1, "disagree": 0}}, "r²SCAN-D4 against rev-vdW-DF2": {"on_each_member's_sign": {"agree": 2, "disagree": 0}, "on_each_pair's_order": {"agree": 1, "disagree": 0}, "mean_difference": -4.15, "mean_absolute_difference_as_percent_of_the_mean_size": 3.3, "mean_absolute_difference_in_changes_between_members_as_percent_of_their_mean_size": 11.4}, "r²SCAN+rVV10 against rev-vdW-DF2": {"on_each_member's_sign": {"agree": 2, "disagree": 0}, "on_each_pair's_order": {"agree": 1, "disagree": 0}, "mean_difference": 8.2, "mean_absolute_difference_as_percent_of_the_mean_size": 6.6, "mean_absolute_difference_in_changes_between_members_as_percent_of_their_mean_size": 40.9}, "PBE0-D4 against rev-vdW-DF2": {"on_each_member's_sign": {"agree": 2, "disagree": 0}, "on_each_pair's_order": {"agree": 1, "disagree": 0}, "mean_difference": -8.8, "mean_absolute_difference_as_percent_of_the_mean_size": 7.1, "mean_absolute_difference_in_changes_between_members_as_percent_of_their_mean_size": 4.5}}}]}